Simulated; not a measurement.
{"subject": "Diffusion of one Bi adatom at a close-packed step of Pd(100)", "series": ["Adatoms at a close-packed step of Pd(100), in which the adatom changes", "Bi adatoms at a close-packed step of metals' fcc (100) faces, in which the substrate's metal changes"], "substrate": "The cell has Pd₈₀ and one adatom, in 10.96 × 12.56 Å at 84°, and is 23.5 Å high. It was cut from the fcc crystal (a = 3.875 Å in PBEsol), with close-packed rows along x, and its lowest 40 atoms are held. The slab is the vicinal (9 1 1) face, whose straight steps have no kinks and lie only four or five rows apart. The clean slab was relaxed in each semilocal method, also from one random shake, which found nothing lower by over 0.02 eV. No other reconstruction was tried, whatever the real face does.", "method": {"PBEsol": "Plane-wave PAW in the DFT code, with a cutoff of 420 eV (the middle of a smooth one), 3 × 3 k-points centred on Γ, Gaussian smearing of 0.15 eV extrapolated to zero, and a dipole correction. Sites and saddles were run without spin, unless a test of each found a lower magnetic state. Each site and saddle is converged to 0.03 eV/Å on DFT's own forces, and each saddle's DFT curvature along its path is negative or nearly zero, unless a doubt says otherwise. Forces had an SCF tolerance of 1e-6 eV an atom, which is looser than the default. Each energy had the default, and the program's search for lower electronic states. In a magnetic slab that search keeps the order of the slab's moments.", "r²SCAN+rVV10": "Converged in the same way at its own lattice constant (+0.4%), with a cutoff of 450 eV. Its points began at PBEsol's, and it had no search of its own for other sites or paths.", "RPBE": "Converged in the same way at its own lattice constant (+2.7%), with a cutoff of 420 eV. Its points began at PBEsol's, and it had no search of its own for other sites or paths.", "search": "The learned potential PET-MAD-S v1.6.0, corrected to this case's 25 PBEsol points, proposed the structures. From 20 unlike places it found 4 sites and traced 6 paths between sites, and 1 exchange with one surface atom, of which DFT followed the lowest if it came within about 0.6 eV of the hops. Every energy here is DFT's, but which sites a saddle joins, and the stability of each point in other directions, rest on that corrected potential.", "left_out": "The energies have no zero-point or thermal part, and no spin–orbit coupling. The cell is neutral, and the surface has no defects but those named."}, "known_errors": ["Against 5 measured barriers along steps, r²SCAN+rVV10's median error is 35% (0.27 eV), and against 10 measured Ehrlich–Schwoebel barriers it is 0.15 eV (120% of their mean size), with 0.68 eV the worst. PBEsol's are 39% and 136%, and RPBE's 30% and 98%. Always guessing the median measured value would err by 18% and 0.05 eV (44%), so both miss our marks. It was noticed afterwards that one measured descent probably counts from a trap at the step's brink. Counted so, r²SCAN+rVV10's median error falls to 0.10 eV (85%), which still misses. Real steps have kinks, at which descent can be easier. On flat faces, mostly of metals, r²SCAN+rVV10's barriers have a median error of 26% against 87 measurements, which misses our mark of 20%.", "Against 26 measured adsorption energies of metal atoms, nearly all on metals, r²SCAN+rVV10's median error is 26% (0.53 eV; always guessing the measured median gives 15%), and it binds too strongly in 21. That misses our mark of 10%.", "A harder search from other starts, begun on another potential, was made for 7 random cases of this sort (1 slower one had not ended, and may do worse). It changed none of 27 barriers by over 0.03 eV, and 1 more had a value in only one of the searches. Rearranged structures are only met by chance, and it met one over 0.1 eV below the usual search's lowest in none of those cases.", "In 4 random cases at steps, one more layer with a finer k-mesh and more vacuum changed barriers by a mean of 0.02 eV (4% of their mean size) and at most 0.05 eV, and adsorption energies by a mean of 0.01 eV (1% or less of their mean size) and at most 0.01 eV. It changed one case's Ehrlich–Schwoebel barriers by more, from +0.09 to -0.06 eV by a hop, and from -0.07 to -0.16 by exchange. Wider terraces weren't tried. "], "meanings": "An adsorption energy is from the clean slab and the free atom, and is negative where the atom binds. The terrace's hop runs along the step, between the first and second rows behind the edge's own. A barrier for descending counts from the lowest site at the brink, or from the terrace's if the brink has none. An Ehrlich–Schwoebel barrier is the descent's saddle less that of the terrace's hop. In an exchange the adatom takes the place of an atom of the edge, and pushes it out to the step's foot. Exchange on the terrace and along the foot isn't covered, though on some (100) faces it is the terrace's easier move.", "doubts": ["Some of these results are doubtful; see the notes after them."], "energies_eV": {"barrier for hopping on the terrace": {"PBEsol": 1.025, "r²SCAN+rVV10": 1.04, "RPBE": 0.93}, "barrier for hopping along the step's foot": {"PBEsol": 0.472, "r²SCAN+rVV10": 0.476, "RPBE": 0.422}, "barrier for descending by a hop": {"PBEsol": 1.385, "r²SCAN+rVV10": 1.433, "RPBE": 1.231}, "Ehrlich–Schwoebel barrier, by a hop": {"PBEsol": 0.456, "r²SCAN+rVV10": 0.516, "RPBE": 0.381}, "barrier for descending by exchange": {"PBEsol": 0.894, "r²SCAN+rVV10": 0.894, "RPBE": 0.749}, "Ehrlich–Schwoebel barrier, by exchange": {"PBEsol": -0.036, "r²SCAN+rVV10": -0.023, "RPBE": -0.101}, "energy at the step's foot, from the terrace": {"PBEsol": -0.317, "r²SCAN+rVV10": -0.276, "RPBE": -0.21}, "adsorption energy at the step's foot": {"PBEsol": -5.475, "r²SCAN+rVV10": -5.062, "RPBE": -4.205}}, "agreement_between_methods": ["The barrier for hopping along the step's foot spans 0.054 eV among these 3 methods, or 12% of their mean size.", "The adsorption energy at the step's foot spans 1.270 eV among these 3 methods, or 26% of their mean size.", "Of descent by a hop and descent by exchange, descent by exchange is lower in PBEsol, r²SCAN+rVV10 and RPBE.", "They agree on the sign of each energy that more than one of them gives."], "rates_per_second": {"about": "At 25, 100, 250 and 400 °C, for crossing one copy of that saddle from the site that its barrier counts from, by transition-state theory with no tunnelling or recrossing. Every method takes PBEsol's prefactors, which treat the adatom alone, on a held slab, as a quantum harmonic oscillator. The prefactors haven't been checked against measurements, and an error of 0.1 eV in a barrier changes a rate 49-fold at 25 °C and 5.6-fold at 400 °C.", "hopping on the terrace": {"prefactor": "2.1e12, 2.1e12, 2.1e12, 2.1e12 (from vibrations of 2.5, 2.5 and 3.5 THz at the site, and 2.6 and 4.0 THz across the saddle)", "PBEsol": "9.8e-6, 3.0e-2, 2.8e2, 4.4e4", "r²SCAN+rVV10": "5.5e-6, 1.9e-2, 2.0e2, 3.4e4", "RPBE": "4.0e-4, 5.7e-1, 2.3e3, 2.3e5", "fastest_over_slowest": "72, 31, 11, 6.7"}, "hopping along the step's foot": {"prefactor": "2.2e12, 2.2e12, 2.2e12, 2.2e12 (from vibrations of 2.1, 2.6 and 3.3 THz at the site, and 2.3 and 3.6 THz across the saddle)", "PBEsol": "2.3e4, 9.3e5, 6.2e7, 6.4e8", "r²SCAN+rVV10": "2.0e4, 8.2e5, 5.7e7, 6.0e8", "RPBE": "1.6e5, 4.4e6, 1.9e8, 1.5e9", "fastest_over_slowest": "8.2, 5.4, 3.3, 2.5"}, "descending by a hop": {"prefactor": "2.0e12, 2.0e12, 2.0e12, 2.0e12 (from vibrations of 2.4, 2.4 and 3.5 THz at the site, and 2.6 and 4.0 THz across the saddle)", "PBEsol": "7.9e-12, 4.0e-7, 9.2e-2, 8.7e1", "r²SCAN+rVV10": "1.2e-12, 9.0e-8, 3.2e-2, 3.8e1", "RPBE": "3.2e-9, 4.8e-5, 2.8e0, 1.2e3", "fastest_over_slowest": "2.6e3, 5.3e2, 88, 33"}, "descending by exchange": {"prefactor": "2.1e12, 2.1e12, 2.1e12, 2.1e12 (assumed to be that for hopping on the terrace, so these rates may be tenfold off or more)", "PBEsol": "1.6e-3, 1.8e0, 5.1e3, 4.2e5", "r²SCAN+rVV10": "1.6e-3, 1.8e0, 5.1e3, 4.2e5", "RPBE": "4.5e-1, 1.6e2, 1.3e5, 5.1e6", "fastest_over_slowest": "2.8e2, 91, 25, 12"}}, "sites_and_saddles_in_PBEsol": {"terrace site": {"nearest_neighbours_A": "1 Pd at 2.65, 3 Pd at 2.66", "distance_beyond_the_edge's_row_A": -4.03, "height_over_the_edge's_row_A": 1.87, "most_displaced_atom_of_the_slab": "Pd, by 0.09 Å", "adatom's_Bader_charge_e": 0.58, "adatom's_Hirshfeld_moment_muB": 0.0, "change_in_the_work_function_eV": -0.28, "atoms_around_the_adatom_A": "Bi 0.00 0.00 0.00; Pd -1.42 -1.13 -1.94; Pd 1.42 -1.13 -1.93; Pd -1.41 1.65 -1.53; Pd 1.42 1.65 -1.53; Pd 0.00 0.55 -3.63"}, "saddle on the terrace": {"energy_over_the_terrace_site_eV": 1.025, "nearest_neighbours_A": "2 Pd at 2.53", "distance_beyond_the_edge's_row_A": -4.03, "height_over_the_edge's_row_A": 2.08, "most_displaced_atom_of_the_slab": "Pd, by 0.14 Å", "adatom's_Bader_charge_e": 0.55, "adatom's_Hirshfeld_moment_muB": 0.0, "change_in_the_work_function_eV": -0.34, "adatom's_rough_share_of_the_motion_along_the_path": 0.91, "atoms_around_the_adatom_A": "Bi 0.00 0.00 0.00; Pd 0.00 -1.17 -2.24; Pd 0.00 1.78 -1.80; Pd -2.72 -1.05 -2.13; Pd 2.73 -1.06 -2.13; Pd 2.73 1.63 -1.74; Pd -2.72 1.64 -1.74; Pd -1.37 0.58 -3.86; Pd 1.38 0.58 -3.86"}, "site at the brink": {"energy_over_the_terrace_site_eV": 0.095, "nearest_neighbours_A": "2 Pd at 2.65, 2 Pd at 2.67", "distance_beyond_the_edge's_row_A": -1.31, "height_over_the_edge's_row_A": 1.85, "most_displaced_atom_of_the_slab": "Pd, by 0.10 Å", "adatom's_Bader_charge_e": 0.56, "adatom's_Hirshfeld_moment_muB": 0.0, "change_in_the_work_function_eV": -0.27, "atoms_around_the_adatom_A": "Bi 0.00 0.00 0.00; Pd -1.42 -1.14 -1.93; Pd 1.42 -1.14 -1.93; Pd -1.40 1.62 -1.58; Pd 1.41 1.62 -1.58; Pd 0.00 0.58 -3.65"}, "saddle of the descent by a hop": {"energy_over_the_terrace_site_eV": 1.481, "nearest_neighbours_A": "2 Pd at 2.52", "distance_beyond_the_edge's_row_A": 0.75, "height_over_the_edge's_row_A": 1.96, "most_displaced_atom_of_the_slab": "Pd, by 0.09 Å", "adatom's_Bader_charge_e": 0.52, "adatom's_Hirshfeld_moment_muB": 0.0, "change_in_the_work_function_eV": -0.4, "adatom's_rough_share_of_the_motion_along_the_path": 0.97, "atoms_around_the_adatom_A": "Bi 0.00 0.00 0.00; Pd 1.45 -0.42 -2.02; Pd -1.46 -0.42 -2.02; Pd 0.00 1.36 -3.51; Pd 1.37 -3.10 -2.39; Pd -1.38 -3.10 -2.39"}, "saddle of the descent by exchange": {"energy_over_the_terrace_site_eV": 0.989, "nearest_neighbours_A": "1 Pd at 2.56, 1 Pd at 2.57, 1 Pd at 2.62, 1 Pd at 2.99, 1 Pd at 3.06", "distance_beyond_the_edge's_row_A": -0.73, "height_over_the_edge's_row_A": 1.19, "most_displaced_atom_of_the_slab": "Pd, by 1.56 Å, with its neighbours 1 Pd at 2.53, 1 Bi at 2.57, 1 Pd at 2.66, 1 Pd at 2.82 Å", "adatom's_Bader_charge_e": 0.61, "adatom's_Hirshfeld_moment_muB": 0.0, "change_in_the_work_function_eV": -0.25, "adatom's_rough_share_of_the_motion_along_the_path": 0.51, "atoms_around_the_adatom_A": "Bi 0.00 0.00 0.00; Pd -0.80 -1.96 -1.44; Pd -0.94 2.34 -0.50; Pd 2.20 1.00 -1.00; Pd 2.01 -1.74 -1.35; Pd 0.64 -0.07 -2.99; Pd -3.35 0.98 -1.04; Pd -2.03 -0.09 -3.04; Pd 0.69 2.64 -2.58; Pd -3.48 -1.73 -1.41"}, "site at the step's foot": {"energy_over_the_terrace_site_eV": -0.317, "nearest_neighbours_A": "2 Pd at 2.70, 2 Pd at 2.71, 1 Pd at 2.79", "distance_beyond_the_edge's_row_A": 2.82, "height_over_the_edge's_row_A": 0.08, "most_displaced_atom_of_the_slab": "Pd, by 0.09 Å", "adatom's_Bader_charge_e": 0.61, "adatom's_Hirshfeld_moment_muB": 0.0, "change_in_the_work_function_eV": -0.2, "atoms_around_the_adatom_A": "Bi 0.00 0.00 0.00; Pd 1.43 -1.03 -2.04; Pd -1.43 -1.03 -2.05; Pd -1.40 1.69 -1.58; Pd 1.40 1.70 -1.58; Pd 0.00 -2.75 -0.45; Pd 0.00 0.59 -3.75; Pd -2.77 -2.79 -0.48; Pd 2.77 -2.79 -0.48"}, "saddle along the step's foot": {"energy_over_the_terrace_site_eV": 0.155, "nearest_neighbours_A": "1 Pd at 2.58, 1 Pd at 2.73, 1 Pd at 2.74, 1 Pd at 2.78", "distance_beyond_the_edge's_row_A": 2.44, "height_over_the_edge's_row_A": 0.42, "most_displaced_atom_of_the_slab": "Pd, by 0.22 Å", "adatom's_Bader_charge_e": 0.6, "adatom's_Hirshfeld_moment_muB": 0.0, "change_in_the_work_function_eV": -0.21, "adatom's_rough_share_of_the_motion_along_the_path": 0.85, "atoms_around_the_adatom_A": "Bi 0.00 0.00 0.00; Pd -0.09 -0.63 -2.50; Pd 1.31 -2.28 -0.73; Pd -0.09 2.05 -1.81; Pd -1.46 -2.25 -0.72; Pd 2.67 -0.55 -2.28; Pd -2.84 -0.55 -2.29; Pd 2.65 2.10 -1.91; Pd -2.83 2.10 -1.92"}}, "clean_surface": {"work_function_eV": {"PBEsol": 5.15, "r²SCAN+rVV10": 5.07, "RPBE": 4.82}, "largest_Hirshfeld_moment_of_an_atom_muB": {"PBEsol": 0.0, "r²SCAN+rVV10": 0.48, "RPBE": 0.33}}, "free_atom": {"moment_muB": {"PBEsol": 3.0, "r²SCAN+rVV10": 3.0, "RPBE": 3.0}}, "notes_on_the_results": {"doubts": ["The clean slab is magnetic in r²SCAN+rVV10 (up to 0.48 μB on an atom) and RPBE (up to 0.33 μB on an atom), but not in PBEsol. That magnetism may be an error of the functional, which its values then carry."]}, "run_times": ["r²SCAN+rVV10 relaxation of a bulk metal in the DFT code (1 atoms): 9 s on 8 vCPUs (AMD EPYC).", "r²SCAN+rVV10 relaxation of a clean slab (80 atoms): 90 s on one H100.", "PBEsol relaxation of a bulk metal in the DFT code (1 atoms): 7 s on 8 vCPUs (AMD EPYC).", "PBEsol relaxation of a clean slab, 2 runs (80 atoms): 15 to 28 s each on one H100.", "search for sites and paths on the learned potential PET-MAD-S v1.6.0 (81 atoms): 350 s on 8 vCPUs (AMD EPYC).", "PBEsol single points that steer the search in the DFT code, 3 runs (81 atoms): 18 to 20 s each on one H100.", "search for sites and paths on the learned potential PET-MAD-S v1.6.0, corrected to the DFT points so far, 2 runs (81 atoms): 456 to 735 s each on 8 vCPUs (AMD EPYC, Intel Xeon).", "PBEsol points that settle a minimum, and its search for lower states, in the DFT code, 3 runs (81 atoms): 35 to 45 s each on one H100.", "PBEsol points that settle a saddle, and its search for lower states, in the DFT code, 4 runs (81 atoms): 35 to 50 s each on one H100.", "PBEsol single point of a clean slab, with the search for lower states, in the DFT code (80 atoms): 31 s on one H100.", "PBEsol states of a free atom in the DFT code (1 atoms): 13 s on 8 vCPUs (AMD EPYC).", "PBEsol single points for the adatom's vibrations in the DFT code, 6 runs (81 atoms): 21 to 24 s each on one H100.", "r²SCAN+rVV10 single point of a clean slab, with the search for lower states, in the DFT code (80 atoms): 29 s on one H100.", "r²SCAN+rVV10 states of a free atom in the DFT code (1 atoms): 44 s on 8 vCPUs (AMD EPYC).", "r²SCAN+rVV10 points that settle a minimum, and its search for lower states, in the DFT code, 3 runs (81 atoms): 40 to 46 s each on one H100.", "r²SCAN+rVV10 points that settle a saddle, and its search for lower states, in the DFT code, 4 runs (81 atoms): 45 to 59 s each on one H100.", "RPBE relaxation of a bulk metal in the DFT code (1 atoms): 12 s on 8 vCPUs (AMD EPYC).", "RPBE relaxation of a clean slab, 2 runs (80 atoms): 16 to 27 s each on one H100.", "RPBE single point of a clean slab, with the search for lower states, in the DFT code (80 atoms): 23 s on one H100.", "RPBE states of a free atom in the DFT code (1 atoms): 14 s on 8 vCPUs (AMD EPYC).", "RPBE points that settle a minimum, and its search for lower states, in the DFT code, 3 runs (81 atoms): 35 to 44 s each on one H100.", "RPBE points that settle a saddle, and its search for lower states, in the DFT code, 4 runs (81 atoms): 39 to 48 s each on one H100."]}